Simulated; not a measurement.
{"formula": "SrAu2Ga5", "space_group": "Immm", "property": "orbital make-up of the electronic states", "method": {"name": "r²SCAN, with Löwdin's projections of the states", "program": "our DFT code", "known_error": "In our tests on 61 crystals, our DFT code and VASP agreed within 0.05 eV on a centre and 1 point on a share nine times in ten, but another choice of orbitals often changes a share by 10 to 60% of itself, and typically moves a centre by 0.1 eV, or by 0.3 for an early metal's d and 0.7 for a metal's p."}, "notes": ["Our DFT code projects the states on free atoms' orbitals, made orthogonal by Löwdin's method, and our own script averages over energy, so counts and shares are approximate.", "A shell's centre is the mean energy of the middle 80% of its filled states, over all its element's atoms, and its marks are the means around their 10% and 90% points. Its count includes its share of the bonds, so a formally empty shell has one too.", "Energies are from the Fermi level, and states are counted down to −12 eV, or −17 for Ga 4s and Ga 4p. A shell may have gaps between its marks, so its centre is a mean and needn't be a level. Weight in a distant band can pull a mark far out, and the centre too.", "Densities of states are of both spins, and are converged to about 5%, except beside narrow peaks and in dips. Those at the Fermi level are averaged over about 0.1 eV, so beside a steep edge they take in its tail.", "The rest of the states lies in shells that aren't named, such as most elements' outer s, or in no orbital, as between the atoms. Most metals' empty p shells aren't projected on, so their neighbours' counts and shares take in part of that weight.", "The empty d shell of Sr is projected on for the shares, and not for the counts.", "The d shell of Sr is wide enough to take in part of the neighbours' states, so its weight at the Fermi level can be too high.", "These states are calculated without spin–orbit coupling, which would split Au 5d."], "values": {"filled_shells": {"Au 5d": {"electrons_per_atom": 9.5, "centre_eV": -5.58, "lower_mark_eV": -6.8, "upper_mark_eV": -3.9}, "Ga 4s": {"electrons_per_atom": 1.2, "centre_eV": -6.31, "lower_mark_eV": -10.2, "upper_mark_eV": -1.5}, "Ga 4p": {"electrons_per_atom": 2.2, "centre_eV": -3.9, "lower_mark_eV": -8.6, "upper_mark_eV": -0.8}}, "states_at_the_fermi_level_per_eV_per_atom": 0.31, "mean_states_per_eV_per_atom_in_ranges_from_the_fermi_level": {"−1.5 to 0 eV": 0.32, "−0.3 to 0 eV": 0.32, "0 to 0.3 eV": 0.3, "0 to 1.5 eV": 0.28}, "shares_at_the_fermi_level_percent": {"Ga 4p": 54, "Ga 4s": 20, "Sr 4d": 9, "Au 5d": 8, "the rest": 8}, "states_at_the_fermi_level_per_eV_per_atom_of_its_element": {"Sr 4d": 0.23, "Au 5d": 0.1, "Ga 4s": 0.099, "Ga 4p": 0.27}}, "structure": {"cell": {"a": 4.247, "b": 7.363, "c": 10.187}, "sites": [["Sr", "2a", 0, 0, 0], ["Au", "4j", 0.5, 0, 0.2496], ["Ga", "2d", 0.5, 0, 0.5], ["Ga", "8l", 0, 0.1874, 0.3627]], "relaxed_in": "r²SCAN", "starting_structure": "a calculated one from the Open Quantum Materials Database"}, "ground_state": {"method": "r²SCAN", "program": "our DFT code", "energy_above_hull_meV_per_atom": 70, "magnetic_order": "none"}, "notes_on_the_results": {"notes": ["Within 1.5 eV of the Fermi level the density of states, per eV and atom and averaged over about 0.1 eV, is highest (0.38) at the lower end of that range. Within 1.5 eV of the Fermi level it is lowest (0.22) at +1.00 eV."]}, "run_times": {"this_property": ["Our DFT code, r²SCAN single point with density of states, 2 runs (8 atoms, 10×10×10 k-mesh, 18×18×18 k-mesh for the density of states): 42 to 74 s each on 16 vCPUs.", "Of these, the runs added for the analysis of the shells (methods run: r²SCAN) used 20 vCPU-minutes.", "Of these, the runs added for the analysis of the Fermi level (methods run: r²SCAN) used 11 vCPU-minutes.", "A calculation may also rest on runs that weren't added for it."]}}